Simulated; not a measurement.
{"property": "adsorption energy", "adsorbate": "pyridine", "adsorbate_name": "pyridine", "adsorbate_formula": "C5H5N", "surface": "a free monolayer of h-BN", "series": ["Adsorption of pyridine on layered materials, changing the material"], "definition": "The energy of the slab with one adsorbate, less those of the relaxed clean slab and the free adsorbate, so that a negative one means binding. It has no zero-point, thermal or spin–orbit term.", "method": "Plane-wave PAW DFT, with a dipole correction and Gaussian smearing of 0.01 eV, extrapolated to none. r²SCAN+rVV10 relaxed the slabs at a cutoff of 570 eV with the Γ point. rev-vdW-DF2, RPBE-D3, HSE06-D3 and ωB97M-V are self-consistent single points on those structures, at 510 eV (570 for ωB97M-V). D3 is the dftd3 library's, with zero damping for RPBE and Becke–Johnson damping for HSE06. The free adsorbate is in a box, at Γ, relaxed from a conformer that the learned potential OrbMol chose. The DFT code's cutoffs are the middle of a smooth edge, and its single points have its search for lower electronic states. The slab's runs have no spin, and that with the adsorbate was tested for a magnetic state.", "slab": "The sheet has the bulk crystal's lattice, and one atom is held so that it can't drift. Its cell has 25 B and 25 N, and one adsorbate on one side, which is 0.74 per nm².", "search": "The learned potential PET-MAD with D3 and another learned potential proposed poses from 240 starts and 50 further moves. DFT took a few steps in 10 trials, and went on to relax 4. The search was for the whole molecule, and didn't look for its reactions, whose products may lie much lower. Starts were put in contact, so a barrier may lie between the gas and a structure here.", "known_errors": "Against 9 measured energies of hydrocarbons, N₂ and CO on graphite or graphene, r²SCAN+rVV10 passed our check. It missed them by 0.01 eV on average (3% of their mean), and changes between like cases by 0.02 eV (7%). The other methods' errors in the energies were 6% in rev-vdW-DF2 and 6% in RPBE-D3. No other layered crystal was checked, so this case counts as unchecked. In 76 adsorptions of molecules on silicon and, less often, its oxide and nitride, mostly weak ones, the mean differences from our values corrected to CCSD(T) were 8% (0.05 eV) for r²SCAN+rVV10, 10% for rev-vdW-DF2, 12% for ωB97M-V, 15% for RPBE-D3 and 17% for HSE06-D3. In 70 random cases, two searches that were at least as thorough as this one differed by over 0.05 eV in five (by up to 1.2 eV, or about 50%), and in a sixth only one of them found a minimum with the molecule whole. So a lower structure is missed in a few per cent or more. In 25 cases, 1.3 to 2 times the area moved the energy by 0.02 eV on average (1%), and 0.19 at most. In 27 cases on nine crystalline faces, a slab half as thick again moved it by 0.01 eV on average (1%) and 0.08 at most, but on rutile TiO₂(110) the thickness moved it by up to 0.3 eV (12%).", "adsorption_energy_eV": {"r²SCAN+rVV10": -0.44, "rev-vdW-DF2": -0.41, "RPBE-D3": -0.4, "HSE06-D3": -0.47, "ωB97M-V": -0.52}, "agreement": "The 5 functionals agree on the sign. They span 0.12 eV, or 27% of r²SCAN+rVV10's value.", "in_r²SCAN+rVV10": {"geometry": {"about": "A bond here is a distance within 0.4 Å of the sum of two covalent radii, or 0.3 Å with H.", "binding": "No atom of it is within bonding distance of the surface, and it has no ordinary hydrogen bond.", "pair_that_comes_nearest_to_a_bond_ang": {"adsorbate N to surface B": 3.18}, "height_of_its_lowest_N_over_the_outermost_B_and_N_ang": 3.15, "largest_move_in_the_slab_but_for_H_ang": {"N": 0.07}, "shortest_distance_to_its_periodic_images_ang": 8.2}, "parts_of_the_energy_eV": {"straining_the_slab": 0.0, "straining_the_adsorbate": 0.0, "joining_the_two_in_those_shapes": -0.44}, "rVV10's_term_within_the_whole_eV": -0.27, "bader_charges_e": {"net_on_the_adsorbate's_atoms": 0.01}, "dipole_of_the_free_adsorbate_debye": 2.27, "shift_of_the_vacuum_level_on_adsorption_eV": -0.05, "structure": {"about": "In Å, from the slab's nearest atom, with z along the outward normal.", "cell_ang": [[12.503, 0.0, 0.0], [-6.251, 10.828, 0.0], [0.0, 0.0, 21.0]], "adsorbate": ["C 2.45 -1.43 3.32", "C 2.45 -0.05 3.29", "C 1.22 0.61 3.22", "N 0.05 -0.02 3.18", "C 0.07 -1.36 3.22", "C 1.24 -2.11 3.29", "H 3.39 -1.98 3.37", "H 3.37 0.52 3.31", "H 1.18 1.69 3.18", "H -0.90 -1.85 3.18", "H 1.19 -3.19 3.30"], "nearest_atoms_of_the_slab": ["B 0.00 0.00 0.00", "B -1.25 -2.16 0.01", "B 1.25 2.16 0.01", "B 1.25 -2.16 0.00", "B 2.50 0.00 0.00", "B 3.75 -2.17 0.02", "N -1.25 -0.72 0.00", "N 0.00 1.44 0.00", "N 2.50 1.44 0.01", "N 0.00 -2.89 0.01", "N 1.25 -0.72 -0.01", "N 3.75 -0.72 0.01", "N 2.50 -2.89 0.01", "B 0.00 -4.33 0.03", "N -2.50 -2.89 0.04", "B 3.75 2.16 0.03", "N 1.25 3.61 0.04", "B 5.00 0.00 0.04", "B 2.50 -4.33 0.04", "N 1.25 -5.05 0.05", "N 5.00 1.44 0.05", "N 5.00 -2.89 0.05"]}}, "orbital_levels_from_the_vacuum_eV": {"about": "A thin slab's edges differ from a thick crystal's, and may be those of either face. An empty level within 1.2 eV of the vacuum is left out.", "r²SCAN+rVV10": {"clean_slab_over_the_whole_zone": {"highest_filled": -6.03}, "free_adsorbate": {"highest_filled": -6.22, "lowest_empty": -1.66}, "clean_slab_on_the_mesh": {"highest_filled": -6.44}, "with_the_adsorbate_on_the_mesh": {"highest_filled": -6.32, "lowest_empty": -1.81, "shares_of_those_on_the_adsorbate": [0.85, 0.95]}}, "HSE06": {"clean_slab_over_the_whole_zone": {"highest_filled": -6.57}, "free_adsorbate": {"highest_filled": -7.09, "lowest_empty": -1.31}, "clean_slab_on_the_mesh": {"highest_filled": -7.0}, "with_the_adsorbate_on_the_mesh": {"highest_filled": -6.95, "lowest_empty": -1.42, "shares_of_those_on_the_adsorbate": [0.02, 0.93]}}}, "runs_below": "They are those on the slab with its adsorbate, and any that ran out of memory. The references' had like inputs, and are left out with their warnings. The first steps were stopped after six on purpose, which the DFT code can call a failure.", "run_times": ["relaxations with a learned potential, and not DFT (61 atoms): 32 s on one shared H100.", "search for poses with the learned potential PET-MAD-S 1.6.0 and D3 (61 atoms): 1,217 s on 16 vCPUs (AMD EPYC).", "r²SCAN+rVV10 first steps from several poses in the DFT code, 3 runs (61 atoms): 70 to 142 s each on 8 vCPUs (AMD EPYC).", "r²SCAN+rVV10 relaxation, 4 runs (61 atoms): 18 to 157 s each on 8 vCPUs (AMD EPYC).", "r²SCAN+rVV10 single point, 2 runs (61 atoms): 87 to 111 s each on 8 vCPUs (AMD EPYC).", "rev-vdW-DF2 and RPBE single points (61 atoms): 24 s on 8 vCPUs (AMD EPYC).", "HSE06 single point (61 atoms): 11 s on one H200.", "ωB97M-V single point (61 atoms): 16 s on one H100."]}